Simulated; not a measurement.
{"formula": "Rb3Nd2PmS6", "space_group": "C2/m", "property": "relaxed structure and formation energy", "method": {"name": "r²SCAN+rVV10", "program": "our DFT code"}, "notes": ["A learned potential took the relaxation's first steps, and DFT finished it. No distortion of lower symmetry was looked for, except any that an order of spins or orbitals brings, so the crystal may be unstable against one.", "The hull is built from a list of measured and predicted phases of these elements, in the same method. Most of those were relaxed by a learned potential and then loosely by DFT, which in a few left the potential's cell as it was.", "The density takes Pm's mass number as 145.", "A label such as Rb1 counts that element's sites, in the structure's order.", "The formation energy is relative to bcc Rb, double hcp Nd, double hcp Pm and orthorhombic S₈.", "Our list of phases has no other structure of this formula, so none was compared.", "Nd and Pm are calculated as trivalent, with their 4f electrons held in the core, so those moments and levels are left out. Their PAW files are pslibrary's, regenerated with an added f projector that was set by agreement with VASP.", "Holding 4f in the core leaves false steps in formation energy from one lanthanide to the next. The energy above the hull mostly cancels these steps. A frozen 4f shell overstates the lanthanides' contraction. In our r²SCAN tests against measured cells, insulators' volumes were typically 2% too large with Pr or Nd and 1 to 2% too small with Dy to Tm, against 0.5% too large with Y, La or Lu.", "Promethium has no stable isotope, so this crystal is radioactive.", "The gap in r²SCAN+rVV10 is usually too narrow, but the 4f levels that are left out, above all Pr's and Tb's, can really lie inside a wide gap, and make the real one narrower still."], "values": {"formation_energy_eV_per_atom": -2.136, "energy_above_hull_meV_per_atom": 0, "band_gap_eV": 2.53, "gap_is_direct": false, "least_direct_gap_eV": 2.81, "density_g_per_cm3": 4.22, "volume_Å3_per_atom": 28.9, "magnetic_order_without_4f_moments": "none", "dimensions_of_bonding": 3, "is_polar": false, "nearest_neighbours_Å": {"Pm–S": 2.84, "Nd–S": 2.86, "Rb–S": 3.32}, "neighbours": {"Rb1": "6 S (4 at 3.32 and 2 at 3.34 Å) [RbS₆ octahedron, angles 77 to 103°]", "Rb2": "6 S (2 at 3.32, 2 at 3.33 and 2 at 3.34 Å) [RbS₆ octahedron, angles 77 to 102°]", "Nd": "6 S at 2.86 Å [NdS₆ octahedron, angles 85 to 94°]", "Pm": "6 S at 2.84 Å [PmS₆ octahedron, angles 86 to 94°]", "S1": "1 Pm at 2.84 Å, 2 Nd at 2.86 Å and 3 Rb (2 at 3.33 and 1 at 3.34 Å)", "S2": "1 Pm at 2.84 Å, 2 Nd at 2.86 Å and 3 Rb (2 at 3.32 and 1 at 3.34 Å)"}, "lowest_mixture_of_other_formulas": [{"formula": "RbNdS2", "space_group": "R-3m", "share_of_atoms": 0.667, "formation_energy_eV_per_atom": -2.133, "structure_is_from": "the Materials Project"}, {"formula": "RbPmS2", "space_group": "R-3m", "share_of_atoms": 0.333, "formation_energy_eV_per_atom": -2.145, "structure_is_by_analogy": true}], "energy_above_that_mixture_meV_per_atom": 0}, "structure": {"cell": {"a": 7.244, "b": 12.547, "c": 8.003, "beta": 107.57}, "sites": [["Rb", "2a", 0, 0, 0], ["Rb", "4g", 0, 0.3328, 0], ["Nd", "4h", 0, 0.1665, 0.5], ["Pm", "2d", 0, 0.5, 0.5], ["S", "4i", 0.2352, 0, 0.7], ["S", "8j", 0.2322, 0.3343, 0.6996]], "relaxed_in": "r²SCAN+rVV10", "before_relaxation": {"source": "a calculated one from the Alexandria database", "space_group": "C2/m", "cell": {"a": 7.3, "b": 12.646, "c": 8.094, "beta": 107.49}, "sites": [["Rb", "2a", 0, 0, 0], ["Rb", "4g", 0, 0.333, 0], ["Nd", "4h", 0, 0.1666, 0.5], ["Pm", "2d", 0, 0.5, 0.5], ["S", "4i", 0.2341, 0, 0.697], ["S", "8j", 0.2314, 0.3342, 0.6969]]}}, "notes_on_the_results": {"notes": ["Through its 6 S, Nd shares edges with 3 Nd and 3 Pm. Through its 6 S, Pm shares edges with 6 Nd. That count leaves out Rb.", "No moments survive from a start with parallel spins.", "The band gap is indirect, from Γ to the zone-boundary point k = (0.5, 0.5, −0.5). The least direct gap lies at a point near k = (0.5, 0.39, −0.47). Here k is in the reciprocal axes of the conventional cell."], "on_the_method": {"known_error": "On compounds with a large volume per atom in our tests, it missed measured formation enthalpies by 0.06 eV per atom and volumes by 1.7% on average. Its competing phases and elements may have used any of our builds. Put on one zero, their energies agreed within 0.13 meV per atom in nine of ten, but about one magnetic run in fifty ended in another state."}}, "run_times": {"relaxation_and_ground_state": ["The learned potential PET-OMat, first guess at the structure, which DFT may not use (12 atoms): 8 s on 4 vCPUs (Intel Xeon).", "Our DFT code, r²SCAN+rVV10 single point (12 atoms, 30 k-points, spin-polarised): 25 s on 4 vCPUs (Intel Xeon).", "Our DFT code, r²SCAN+rVV10 single point (12 atoms, 108 k-points): 9 s on 16 vCPUs (Intel Xeon).", "Our DFT code, r²SCAN+rVV10 relaxation (12 atoms, 30 k-points, 4 steps): 10 s on 16 vCPUs (Intel Xeon).", "Our DFT code, r²SCAN+rVV10 single point with band energies, 3 runs (12 atoms, 30 k-points): from 9 s (bands at 51 k-points) to 11 s (bands at 36 k-points) on 16 vCPUs (Intel Xeon), summing to 30 s.", "Together these used 15 vCPU-minutes."]}}